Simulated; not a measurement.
{"formula": "Ti2SbP", "space_group": "R3m", "property": "relaxed structure and formation energy", "method": {"name": "r²SCAN", "program": "dft", "known_error": "On compounds other than oxides and halides in our tests, it missed measured formation enthalpies by 0.06 eV per atom and volumes by 1.6% on average. Its competing phases and elements may have used any of our builds. Put on one zero, their energies agreed within 0.13 meV per atom in nine of ten, but about one magnetic run in fifty ended in another state."}, "notes": ["A learned potential took the relaxation's first steps, and DFT finished it. No distortion of lower symmetry was looked for, except any that an order of spins or orbitals brings, so the crystal may be unstable against one.", "The values with spin–orbit coupling rest on a further run, with no atom moved. All the others leave it out.", "The hull is built from a list of measured and predicted phases of these elements, in the same method. Most of those were relaxed by a learned potential and then loosely by DFT, which in a few left the potential's cell as it was.", "In our tests the cohesive energies of 22 transition metals missed by 0.4 eV per atom on average, and a compound carries its elements' errors in proportion.", "A label such as Ti1 counts that element's sites, in the structure's order."], "caution": "Some of these results are doubtful; see the notes after them.", "structure": {"cell": {"a": 3.611, "c": 19.196}, "sites": [["Ti", "3a", 0, 0, 0], ["Ti", "3a", 0, 0, 0.1992], ["Sb", "3a", 0, 0, 0.4319], ["P", "3a", 0, 0, 0.6007]], "relaxed_in": "r²SCAN", "before_relaxation": {"source": "a calculated one from the Alexandria database", "space_group": "R3m", "cell": {"a": 3.613, "c": 19.281}, "sites": [["Ti", "3a", 0, 0, 0], ["Ti", "3a", 0, 0, 0.2001], ["Sb", "3a", 0, 0, 0.4326], ["P", "3a", 0, 0, 0.6011]]}}, "values": {"formation_energy_eV_per_atom": -0.946, "energy_above_hull_meV_per_atom": 70, "cohesive_energy_eV_per_atom": 4.77, "band_gap_eV": 0.0, "states_at_fermi_level_per_eV_per_atom": 0.19, "unenhanced_sommerfeld_coefficient_mJ_per_K2_per_mol_of_atoms": 0.44, "density_g_per_cm3": 5.71, "volume_Å3_per_atom": 18.06, "magnetic_order": "none", "formation_energy_with_spin_orbit_eV_per_atom": -0.946, "band_gap_with_spin_orbit_eV": 0.0, "states_at_fermi_level_with_spin_orbit_per_eV_per_atom": 0.18, "dimensions_of_bonding": 3, "is_polar": true, "nearest_neighbours_Å": {"Ti–P": 2.44, "Ti–Sb": 2.82}, "neighbours": {"Ti1": "3 P at 2.44 Å, 3 Sb at 2.82 Å and 3 Ti at 3.31 Å", "Ti2": "3 P at 2.46 Å, 3 Sb at 2.84 Å and 3 Ti at 3.31 Å", "Sb": "6 Ti (3 at 2.82 and 3 at 2.84 Å)", "P": "6 Ti (3 at 2.44 and 3 at 2.46 Å) [PTi₆ octahedron, angles 85 to 95°]"}, "shortest_distances_of_other_pairs_Å": {"Sb–Sb": 3.61}, "lowest_mixture_of_other_formulas": [{"formula": "Ti3P2", "space_group": "Pnma", "share_of_atoms": 0.625, "formation_energy_eV_per_atom": -1.274, "structure_is_by_analogy": true}, {"formula": "TiSb2", "space_group": "I4/mcm", "share_of_atoms": 0.375, "formation_energy_eV_per_atom": -0.417, "structure_is_from": "the Materials Project"}], "energy_above_that_mixture_meV_per_atom": 7}, "notes_on_the_results": {"notes": ["The states at the Fermi level are averaged over about 0.1 eV. Its bands overlap so little that this average may be what gives it most of them, so they and the Sommerfeld coefficient are only rough.", "Through its 3 P, each Ti shares edges with 3 Ti, and corners with 9 Ti (Ti–P–Ti 94 to 179°). That count leaves out Sb.", "The formation energy is relative to ω-Ti (lower in r²SCAN than its usual form), rhombohedral Sb and black P (measured enthalpies usually start from red P or else from white P, which lies higher).", "The crystal lies 70 meV per atom above another structure of this formula, one from the Materials Project in space group P6_3/mmc. That structure has a formation energy of −1.015 eV per atom and 18.0 Å³ per atom, and is listed with 8 atoms in its primitive cell. On its own mesh of k-points, that structure's gap is zero in r²SCAN. The Materials Project or the COD lists a sample in that space group.", "No lower state came from starting with parallel spins.", "It has no gap, as the valence and conduction bands overlap, by at least 0.17 eV.", "With spin–orbit coupling it has no gap, as the valence and conduction bands overlap by at least 0.14 eV. Without it there is none, as they overlap by at least 0.17 eV. The two overlaps come from different k-points, so a change in them needn't all be the coupling's.", "Its bands, in r²SCAN, touch or overlap only slightly, and that functional can close a real gap."]}, "run_times": {"relaxation_and_ground_state": ["The learned potential PET-MAD, first guess at the structure, which DFT may not use (4 atoms): 12 s on 4 vCPUs (AMD EPYC).", "r²SCAN single point, 4 runs (4 atoms): from 6 s (500 k-points, light settings) to 13 s (500 k-points, spin-polarised, light settings) on 4 vCPUs (Intel Xeon), summing to 44 s.", "r²SCAN relaxation (4 atoms, 500 k-points, 5 steps): 17 s on 4 vCPUs (Intel Xeon).", "r²SCAN relaxation (4 atoms, 2,916 k-points, 3 steps): 9 s on 16 vCPUs (Intel Xeon).", "r²SCAN single point with band energies, 3 runs (4 atoms, 722 k-points): from 6 s (bands at 7 k-points) to 27 s (bands at 300 k-points) on 4 vCPUs (Intel Xeon), summing to 49 s.", "r²SCAN single point with band energies (4 atoms, 722 k-points, bands at 1,032 k-points): 13 s on 16 vCPUs (Intel Xeon).", "r²SCAN single point with density of states (4 atoms, 2,048 k-points): 25 s on 4 vCPUs (Intel Xeon).", "r²SCAN+SOC single point with density of states (4 atoms, 2,048 k-points): 16 s on 16 vCPUs (Intel Xeon).", "r²SCAN+SOC single point with band energies (4 atoms, 2,048 k-points, bands at 11 k-points): 22 s on 16 vCPUs (Intel Xeon).", "Together these used 26 vCPU-minutes."]}}